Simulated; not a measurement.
{"material": "amorphous Si₇₆N₂₄ at 2.615 g/cm³", "nominal_atomic_percent": {"N": 24.0, "Si": 76.0}, "how_its_cells_were_made": "Learned potentials (NEPs) cooled 6 melts of about 100 atoms (starting temperature 2800 to 3300 K) at 5 to 320 K/ps, at the stated density. Of several coolings of each, the amorphous one of lowest energy was annealed by the learned potential PET-MAD. The amorphous ones were 6 from NEP89. VASP, in r²SCAN+rVV10 without spin, then relaxed each glass's atoms at 0 K. Springs hindered gas molecules from forming while it was hot. The density is an input. So fast a quench leaves far more dangling bonds than a real film has, and the composition may really crystallise or unmix.", "cells": 6, "density": {"method": "It's an input.", "g_per_cm3": 2.62}, "pressure": {"method": "The static pressure at that density, in r²SCAN+rVV10 by our DFT code.", "known_error": "It was within 1.5 GPa of VASP's in 19 films. It depends on the quench, and isn't a prediction of a deposited film's stress.", "gpa": 2.4}, "thermal_conductivity": {"method": "Calculated by the harmonic theory of Allen and Feldman, in r²SCAN+rVV10 without spin, by our plane-wave PAW DFT code. That relaxed each cell's atoms again at its volume, to 0.003 eV/Å, and found its force constants by perturbation theory, at 500 eV and the k-point (¼, ¼, ¼). They were interpolated to 4×4×4 wavevectors. The long-ranged forces of the Born charges are left out in every cell, where the filled and empty levels at that k-point, which may be a defect's, lie within 0.5 eV, and the levels there are smeared by 0.05 eV. A mode's diffusivity sums its couplings to the others by the heat flux, and we gave that sum's delta function a Gaussian's standard deviation of 1.3 meV, which is four spacings of the lower half of the modes. The modes have Bose–Einstein statistics, and the structure is frozen at every temperature. Anharmonicity, the long free paths of sound waves, any electrons' heat and a film's interfaces are left out.", "known_error": "It failed its check, and can read far too low. For 17 films of silicon nitride, silicon and carbon at room temperature, it gave a median 0.7 of the measured value, and 0.4 to 1.0 for eight in ten. It told them apart no better than one constant does. Hydrogenated silicon came out at a third of the measured value, and a bulk diamond-like carbon at under a tenth. Three carbon films read 0.8 to 1.5 at room temperature, and 0.4 to 0.9 at 100 K.", "numerical_tests": "In tests on ten networks' cells, more k-points moved the value at 300 K by 1% or less, and the Born charges' forces by up to 3%. Twice the atoms raised silicon's by 11%. VASP's force constants, with our own sum, agreed within about 1% in one cell.", "cautions": ["Some of these results are doubtful; see the notes after them."], "at_300_k_w_per_m_k": 0.821, "its_standard_error_over_the_cells": 0.01, "by_cell_at_300_k_w_per_m_k": {"1": 0.852, "2": 0.838, "3": 0.843, "4": 0.761, "5": 0.831, "6": 0.799}, "thermal_diffusivity_at_300_k_mm2_per_s": 0.44, "by_temperature_w_per_m_k": {"100 K": 0.431, "150 K": 0.603, "200 K": 0.71, "250 K": 0.777, "300 K": 0.821, "400 K": 0.871, "500 K": 0.897, "600 K": 0.912}, "notes_on_the_results": {"cautions": ["In every cell, halving or doubling the Gaussian changes the value at 100 K by 11 to 16%."]}}, "minimum_thermal_conductivity": {"method": "Cahill and Pohl's formula, for comparison, with the speeds of sound from Voigt's averages of VASP's r²SCAN+rVV10 elastic constants. For those a learned potential proposed how the ions follow a strain.", "known_error": "For 17 films, the value at 300 K was a median 0.75 of the measured one, and 0.55 to 1.5 for eight in ten. It told them apart no better than one constant does.", "longitudinal_and_transverse_speeds_km_per_s": [8.45, 4.81], "at_300_k_w_per_m_k": 1.2, "at_high_temperature_w_per_m_k": 1.6}, "thermodynamics": {"method": "Our harmonic sums over the same r²SCAN+rVV10 modes of our DFT code, at constant volume.", "known_error": "They weren't checked against measurements. They leave out anharmonicity, expansion, the glass transition and the configurational entropy.", "heat_capacity_j_per_g_k": {"100 K": 0.248, "150 K": 0.41, "200 K": 0.54, "250 K": 0.639, "300 K": 0.713, "400 K": 0.812, "500 K": 0.871, "600 K": 0.908}, "vibrational_entropy_at_300_k_j_per_k_and_mole_of_atoms": 16.2, "zero_point_energy_mev_per_atom": 79.2}, "vibrations": {"method": "Our sums over the same harmonic r²SCAN+rVV10 modes and Allen–Feldman diffusivities of our DFT code, with the cells pooled. A participation ratio is 1 where all atoms share a mode's energy equally.", "known_error": "They weren't checked against measurements. In four cells of various glasses, VASP's wavenumbers agreed within about 5 cm⁻¹ (root mean square). So small a cell describes the lowest band poorly, and overstates a localised mode's participation ratio.", "columns": ["per cent of the modes", "their mean diffusivity in mm²/s", "per cent of the conductivity at 300 K", "their mean participation ratio at Γ"], "by_wavenumber_per_cm": {"0 to 100": [3.0, 1.561, 14.9, 0.26], "100 to 200": [18.0, 0.608, 33.7, 0.46], "200 to 300": [14.1, 0.574, 23.2, 0.51], "300 to 400": [15.7, 0.413, 16.6, 0.48], "400 to 500": [18.2, 0.208, 8.5, 0.38], "500 to 600": [11.7, 0.106, 2.4, 0.23], "600 to 700": [3.5, 0.053, 0.3, 0.16], "700 to 800": [3.4, 0.026, 0.1, 0.06], "800 to 900": [5.7, 0.042, 0.2, 0.08], "900 to 1000": [5.2, 0.037, 0.1, 0.08], "1000 to 1100": [1.3, 0.008, 0.0, 0.04], "1100 to 1200": [0.1, 0.001, 0.0, 0.02]}}, "run_times": ["r²SCAN+rVV10 relaxation, perturbation theory and Allen–Feldman sums in our DFT code, 6 runs (100 atoms): 441 to 654 s each on 16 vCPUs (AMD EPYC)."]}